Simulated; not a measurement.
{"formula": "InGeF3", "space_group": "Cm", "property": "Bader charges", "method": {"name": "r²SCAN+rVV10, with Bader's analysis of the density", "program": "our DFT code", "known_error": "In our tests on over 100 crystals, our DFT code's and VASP's mean charges of an element differed by 0.01 e in the median, and by about 0.3 e at most, in perchlorates, where our DFT code's match a calculation with all the electrons."}, "notes": ["A Bader charge is not an oxidation state: in a salt it's usually smaller, and in an alloy it also counts how the atoms share the space.", "Our own script averages the atoms' charges, and gives any maximum of the density on a bond between two like atoms of a non-metal or metalloid to those atoms.", "The remaining notes are on the crystal's structure and ground state.", "The gap of a halide in r²SCAN+rVV10 is typically 25 to 35% too narrow, by our tests."], "caution": "The crystal's structure or ground state is in some doubt; see the notes after the results.", "structure": {"cell": {"a": 5.735, "b": 7.451, "c": 4.587, "beta": 92.64}, "sites": [["In", "2a", 0, 0, 0], ["Ge", "2a", 0.4954, 0, 0.4392], ["F", "2a", 0.3946, 0, 0.8208], ["F", "4b", 0.2646, 0.1698, 0.3346]], "relaxed_in": "r²SCAN+rVV10", "starting_structure": "a calculated one from the Alexandria database"}, "values": {"mean_charges_e": {"In": 0.89, "Ge": 1.49, "F": -0.79}, "mean_basin_volumes_Å3": {"In": 32.4, "Ge": 18.4, "F": 15.7}}, "ground_state": {"method": "r²SCAN+rVV10", "program": "our DFT code", "energy_above_hull_meV_per_atom": 231, "magnetic_order": "none"}, "notes_on_the_results": {"notes": ["The remaining notes are on the crystal's structure and ground state.", "Another structure of this formula, one built by analogy in space group P2_1/m, lies 24 meV per atom below the crystal."]}, "run_times": {"this_property": ["Our DFT code, r²SCAN+rVV10 single point with Bader charges (5 atoms, 392 k-points): 18 s on 4 vCPUs (AMD EPYC)."]}}